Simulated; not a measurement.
{"material": "amorphous SiO₂/largely crystalline HfO₂ with an oxide layer of 75% Zr and 25% Lu", "family": "dipole layers between amorphous silica and largely crystalline hafnia", "design": {"dopant": "Zr", "codopant": "Lu", "share": 25}, "added_cations_1e14_per_cm2": {"Lu": 1.81, "Zr": 5.44}, "method": "Learned potentials made this structure. NEP89 quenched the two films, and PET-MAD relaxed them, and then, with every mass set to 25 u, melted the middle of the stack at 5000 K, held it at 3200 K for 4.5 ps, cooled it to 1400 K in 9 ps and then to 100 K, and relaxed it. r²SCAN at 500 eV (PAW, Γ point, dipole correction) then relaxed it for up to 12 steps, towards 0.12 eV/Å. Atoms tagged 0 stayed where the potentials put them, and those tagged 2 moved as one body. The undoped stacks' and crystalline oxides' values were calculated beforehand in the DFT code, with the same PAW files. A threshold shift is the vacuum step of a blank, which is the same stack with a layer of HfO₂, less this stack's.", "check_against_measurements": "This method missed its check: for six elements, differences between mean shifts were 0.32 V off, where 0.25 was allowed and predicting no change gives 0.44. That supports a large change's direction, and not its size. The other quantities are unchecked. No measured shift was compared for Lu. No measured shift was compared for Zr.", "limits": "There is no silicon channel, gate metal or fixed charge, and the layer was put at the interface by hand. The potentials have no explicit long-range electrostatics. PET-MAD's energies favour large dipoles more than r²SCAN's do, so it probably exaggerates differences between layers. The slab's free faces can set its gap. The melt's height is fixed by an assumed volume for each oxide, which the added thickness mostly repeats.", "note": "This is one small glass. Its step scatters from glass to glass by 0.6 to 1.2 V, depending on the layer, so only the mean of many is a prediction. A state's shares are as the DFT code divides it among the atoms, and another division would give other shares.", "zero_of_the_shifts": "The blank only adds HfO₂ to HfO₂, which should shift nothing, yet its vacuum step lies 0.26 ± 0.05 V from that of the stack with no layer, for an unknown cause. So the zero of these shifts is unsure by about that much, and those from the blank were mostly more negative than the measured ones. This layer's mean shift is negative from the blank and positive from the stack with no layer, so the calculation doesn't show which way it moves a threshold.", "threshold_shift_of_all_cells_V": {"mean": -0.093, "standard_error": 0.061, "cells": 127, "mean_from_the_stack_with_no_layer": 0.165}, "r2SCAN": {"vacuum_step_hafnia_less_silica_eV": -0.584, "slab_gap_eV": 4.187, "highest_filled_state_shares": {"O": 0.95, "Si": 0.0, "Hf": 0.05, "Zr": 0.0, "Lu": 0.0}, "lowest_empty_state_shares": {"O": 0.31, "Si": 0.01, "Hf": 0.2, "Zr": 0.48, "Lu": 0.0}, "threshold_shift_V": -1.008, "largest_force_left_eV_per_angstrom": 0.063, "dopants": {"Lu": {"effective_coordination_number": 4.33, "oxygen_bond_angstrom": 2.153, "share_of_its_oxygens_on_Si": 0.7, "share_of_its_oxygens_on_Hf": 0.2}, "Zr": {"effective_coordination_number": 4.99, "oxygen_bond_angstrom": 2.074, "share_of_its_oxygens_on_Si": 0.34, "share_of_its_oxygens_on_Hf": 0.66}}, "Si_O_Si_bridges": 42, "oxygens_on_one_Si": 12, "O_O_bonds": 0}, "structure_from_the_learned_potentials": {"cell_angstrom": [10.5, 10.5, 29.0], "elements": "O O O Si O Si O Si O O O Si Si O Si O Si O O Si O O O Si Si O O O Si Si O Si O Si O Si O Si O Si O O Si O Si O O O O Si O O O O O O O O O O Si O Si O Si O O O O O Si O O O O O Hf O Hf Hf Hf Hf O O O O Hf O O Hf O O Hf O O Hf O O Hf O O O Hf O O O O Hf O Hf Hf O O O Hf O Hf O Hf O Hf O O Hf O O O O O O O O O O Hf Hf O Hf O Hf O O Hf O O O O O O O O Zr Lu O Zr Zr Zr O O Zr O O Zr Lu O O O", "tags": "00010110010111000001011011011100011010101001101101001010110000110101000111112111221121212222221222112111212122122211121211122221211211212212211211111111111111111111111", "positions_angstrom": [[5.747, 2.725, 7.578], [1.735, 3.892, 5.61], [0.318, 4.396, 7.756], [6.472, 2.794, 9.081], [6.294, 5.914, 7.438], [5.122, 1.838, 11.754], [1.827, 3.745, 9.993], [0.259, 4.372, 6.129], [9.318, 0.576, 5.348], [8.076, 3.031, 14.963], [5.131, 6.697, 5.342], [0.268, 8.646, 11.777], [0.825, 4.849, 9.238], [5.923, 7.087, 14.312], [8.843, 1.992, 6.008], [10.344, 5.91, 5.726], [7.461, 5.685, 8.54], [9.013, 8.357, 5.988], [1.593, 8.544, 7.712], [7.371, 0.438, 10.687], [6.5, 4.325, 5.387], [5.538, 8.763, 9.689], [3.965, 8.899, 18.142], [5.953, 2.95, 5.989], [1.542, 7.94, 9.217], [5.87, 0.457, 11.279], [3.918, 0.04, 8.575], [10.345, 4.809, 10.625], [8.25, 4.645, 15.229], [4.181, 8.942, 8.903], [9.634, 3.344, 5.518], [9.035, 6.769, 6.19], [1.346, 0.962, 8.38], [0.947, 3.743, 11.403], [3.632, 1.602, 12.269], [6.416, 5.857, 5.809], [0.155, 10.226, 12.165], [2.049, 9.017, 6.229], [7.3, 1.415, 9.368], [10.226, 0.905, 8.411], [0.357, 8.532, 10.135], [4.352, 7.884, 7.681], [3.193, 3.701, 6.338], [1.45, 6.33, 9.107], [6.795, 8.111, 10.459], [0.735, 9.336, 5.372], [2.986, 8.377, 9.878], [7.254, 6.691, 9.797], [9.304, 1.963, 7.577], [9.973, 1.029, 11.522], [8.743, 6.346, 7.762], [9.842, 10.011, 7.684], [0.284, 2.352, 11.875], [4.4, 3.028, 5.425], [9.447, 7.843, 12.386], [3.531, 5.275, 6.819], [5.513, 2.887, 10.465], [5.775, 1.984, 13.32], [7.236, 1.981, 5.673], [2.794, 10.474, 6.337], [9.833, 9.723, 6.084], [7.792, 6.409, 5.234], [5.707, 6.382, 15.747], [8.361, 1.134, 11.869], [3.943, 6.858, 6.445], [9.846, 0.903, 9.936], [7.516, 4.09, 8.857], [1.447, 4.45, 12.748], [2.828, 7.73, 5.632], [3.059, 2.506, 7.46], [2.815, 0.906, 7.69], [7.836, 9.399, 10.406], [5.718, 2.995, 19.971], [4.186, 5.434, 18.747], [1.769, 7.356, 17.812], [7.426, 9.035, 18.149], [0.467, 5.666, 23.335], [9.421, 4.546, 16.384], [0.322, 5.999, 16.868], [0.271, 1.176, 19.571], [2.218, 8.33, 22.23], [7.466, 5.667, 23.335], [5.73, 7.57, 16.823], [5.686, 7.963, 20.084], [7.468, 6.919, 21.752], [5.662, 0.574, 18.901], [9.216, 8.33, 22.233], [6.964, 5.576, 18.853], [7.465, 4.195, 21.947], [5.714, 3.079, 22.237], [0.466, 9.445, 21.948], [9.215, 4.519, 23.762], [7.468, 0.414, 23.341], [7.464, 1.668, 21.76], [2.972, 0.427, 16.228], [0.466, 0.414, 23.342], [5.721, 9.767, 23.763], [2.216, 4.517, 23.765], [2.099, 2.217, 16.575], [8.682, 5.652, 14.033], [7.469, 9.448, 21.944], [2.208, 8.444, 20.14], [7.494, 7.386, 19.401], [7.44, 9.807, 13.554], [5.711, 1.711, 23.714], [0.608, 9.45, 16.273], [2.215, 6.959, 23.703], [0.564, 7.228, 19.598], [5.716, 6.962, 23.705], [3.965, 5.666, 23.333], [4.011, 0.894, 14.294], [3.963, 4.193, 21.945], [9.214, 9.766, 23.766], [9.218, 1.709, 23.714], [1.997, 9.459, 17.661], [9.22, 7.953, 20.221], [3.794, 7.266, 19.572], [2.214, 1.707, 23.716], [9.316, 9.326, 17.059], [5.714, 4.521, 23.759], [3.984, 1.647, 19.565], [7.316, 2.887, 17.826], [8.997, 0.833, 18.405], [2.214, 3.076, 22.24], [0.466, 6.918, 21.75], [3.967, 6.919, 21.75], [2.219, 9.764, 23.76], [2.31, 2.92, 20.164], [9.219, 6.96, 23.707], [5.691, 0.402, 15.596], [0.278, 9.672, 18.827], [0.466, 1.666, 21.758], [2.343, 0.647, 18.924], [1.932, 4.446, 16.812], [9.214, 3.079, 22.239], [2.291, 4.468, 18.883], [3.963, 1.668, 21.758], [5.719, 8.33, 22.231], [9.592, 7.336, 17.826], [3.968, 0.414, 23.341], [3.971, 9.446, 21.947], [0.577, 2.455, 18.083], [7.444, 1.786, 19.487], [0.466, 4.194, 21.948], [2.242, 5.982, 20.145], [1.474, 7.788, 12.404], [6.923, 5.246, 16.022], [9.209, 2.543, 20.174], [0.399, 2.099, 15.589], [3.812, 2.911, 17.998], [4.494, 5.322, 16.004], [7.29, 1.008, 14.416], [4.28, 7.812, 12.802], [8.536, 0.558, 15.957], [5.652, 9.583, 17.341], [7.808, 7.887, 13.742], [2.832, 4.859, 14.763], [6.332, 7.784, 11.958], [0.367, 5.281, 18.771], [5.762, 4.295, 18.048], [3.863, 9.578, 13.736], [3.6, 6.003, 13.469], [9.334, 2.316, 16.744], [0.225, 6.16, 13.13], [1.13, 6.093, 14.996], [8.596, 8.23, 15.479], [3.129, 2.788, 14.91]]}, "structure_after_r2SCAN": {"cell_angstrom": [10.5, 10.5, 29.0], "elements": "O O O Si O Si O Si O O O Si Si O Si O Si O O Si O O O Si Si O O O Si Si O Si O Si O Si O Si O Si O O Si O Si O O O O Si O O O O O O O O O O Si O Si O Si O O O O O Si O O O O O Hf O Hf Hf Hf Hf O O O O Hf O O Hf O O Hf O O Hf O O Hf O O O Hf O O O O Hf O Hf Hf O O O Hf O Hf O Hf O Hf O O Hf O O O O O O O O O O Hf Hf O Hf O Hf O O Hf O O O O O O O O Zr Lu O Zr Zr Zr O O Zr O O Zr Lu O O O", "tags": "00010110010111000001011011011100011010101001101101001010110000110101000111112111221121212222221222112111212122122211121211122221211211212212211211111111111111111111111", "positions_angstrom": [[5.747, 2.725, 7.578], [1.735, 3.892, 5.61], [0.318, 4.396, 7.756], [6.469, 2.816, 9.05], [6.294, 5.914, 7.438], [5.011, 1.946, 11.592], [1.832, 3.767, 9.939], [0.259, 4.372, 6.129], [9.318, 0.576, 5.348], [7.955, 3.242, 14.641], [5.131, 6.697, 5.342], [0.209, 8.754, 11.687], [0.829, 4.884, 9.22], [5.763, 7.553, 14.309], [8.843, 1.992, 6.008], [10.344, 5.91, 5.726], [7.461, 5.685, 8.54], [9.013, 8.357, 5.988], [1.593, 8.544, 7.712], [7.306, 0.495, 10.668], [6.5, 4.325, 5.387], [5.598, 8.819, 9.567], [3.874, 9.072, 17.638], [5.953, 2.95, 5.989], [1.554, 7.982, 9.227], [5.775, 0.543, 11.171], [3.918, 0.04, 8.575], [10.358, 4.848, 10.606], [8.085, 4.841, 14.935], [4.194, 8.957, 8.878], [9.634, 3.344, 5.518], [9.035, 6.769, 6.19], [1.346, 0.962, 8.38], [0.986, 3.758, 11.359], [3.502, 1.736, 12.045], [6.416, 5.857, 5.809], [0.096, 10.31, 12.148], [2.049, 9.017, 6.229], [7.289, 1.445, 9.334], [10.226, 0.905, 8.411], [0.357, 8.675, 10.044], [4.352, 7.884, 7.681], [3.193, 3.701, 6.338], [1.44, 6.37, 9.119], [6.806, 8.158, 10.386], [0.735, 9.336, 5.372], [3.023, 8.383, 9.882], [7.281, 6.722, 9.774], [9.304, 1.963, 7.577], [9.924, 1.112, 11.505], [8.743, 6.346, 7.762], [9.842, 10.011, 7.684], [0.251, 2.424, 11.855], [4.4, 3.028, 5.425], [9.36, 7.962, 12.197], [3.531, 5.275, 6.819], [5.453, 2.974, 10.342], [5.662, 2.177, 13.11], [7.236, 1.981, 5.673], [2.794, 10.474, 6.337], [9.833, 9.723, 6.084], [7.792, 6.409, 5.234], [5.63, 6.677, 15.651], [8.304, 1.26, 11.815], [3.943, 6.858, 6.445], [9.835, 0.958, 9.925], [7.516, 4.09, 8.857], [1.469, 4.535, 12.653], [2.828, 7.73, 5.632], [3.059, 2.506, 7.46], [2.815, 0.906, 7.69], [7.817, 9.47, 10.392], [5.634, 3.25, 19.591], [4.128, 5.681, 18.472], [1.643, 7.613, 17.403], [7.406, 9.452, 17.854], [0.366, 6.009, 22.925], [9.284, 4.793, 16.056], [0.212, 6.263, 16.517], [0.204, 1.481, 19.211], [2.117, 8.673, 21.82], [7.364, 6.009, 22.925], [5.94, 7.633, 16.922], [5.599, 8.311, 19.663], [7.366, 7.262, 21.341], [5.521, 0.827, 18.556], [9.115, 8.672, 21.823], [6.984, 5.723, 18.654], [7.363, 4.538, 21.537], [5.612, 3.422, 21.827], [0.364, 9.788, 21.537], [9.113, 4.861, 23.352], [7.366, 0.757, 22.931], [7.363, 2.011, 21.349], [2.842, 0.701, 15.889], [0.365, 0.756, 22.931], [5.62, 10.11, 23.352], [2.115, 4.859, 23.354], [2.01, 2.507, 16.267], [8.499, 5.846, 13.733], [7.368, 9.79, 21.534], [2.138, 8.754, 19.713], [7.382, 7.642, 18.943], [7.292, 9.971, 13.302], [5.61, 2.054, 23.303], [0.527, 9.709, 15.892], [2.113, 7.302, 23.292], [0.443, 7.538, 19.21], [5.615, 7.304, 23.295], [3.864, 6.009, 22.923], [3.899, 1.081, 14.1], [3.861, 4.536, 21.535], [9.113, 10.108, 23.355], [9.116, 2.052, 23.303], [1.914, 9.713, 17.272], [9.084, 8.263, 19.814], [3.718, 7.541, 19.182], [2.112, 2.049, 23.306], [9.264, 9.626, 16.76], [5.612, 4.864, 23.349], [3.872, 1.935, 19.193], [7.237, 3.099, 17.47], [8.959, 1.113, 18.055], [2.113, 3.419, 21.83], [0.364, 7.261, 21.34], [3.865, 7.262, 21.339], [2.117, 10.107, 23.35], [2.183, 3.201, 19.77], [9.117, 7.302, 23.297], [5.612, 0.603, 15.364], [0.201, 9.927, 18.443], [0.365, 2.009, 21.348], [2.253, 0.939, 18.509], [1.821, 4.719, 16.48], [9.113, 3.421, 21.828], [2.204, 4.777, 18.527], [3.862, 2.01, 21.348], [5.618, 8.673, 21.82], [9.47, 7.596, 17.472], [3.867, 0.756, 22.93], [3.869, 9.789, 21.536], [0.477, 2.758, 17.732], [7.384, 2.011, 19.12], [0.365, 4.536, 21.538], [2.14, 6.299, 19.766], [1.401, 7.84, 12.248], [6.749, 5.412, 15.72], [9.115, 2.845, 19.769], [0.331, 2.396, 15.235], [3.718, 3.19, 17.642], [4.315, 5.756, 15.792], [7.2, 1.194, 14.15], [4.16, 8.006, 12.595], [8.518, 0.808, 15.608], [5.609, 9.85, 17.088], [7.692, 8.068, 13.564], [2.784, 5.113, 14.485], [6.246, 7.829, 11.843], [0.272, 5.578, 18.416], [5.73, 4.543, 17.826], [3.73, 9.772, 13.548], [3.656, 6.114, 13.13], [9.273, 2.59, 16.401], [0.057, 6.19, 12.826], [1.019, 6.301, 14.648], [8.5, 8.464, 15.241], [3.114, 3.064, 14.657]]}, "run_times": ["melt and quench of 2 cells with the learned potential PET-MAD, 64 runs (167 atoms): 2,313 to 8,141 s each on 4 vCPUs (AMD EPYC, Intel Xeon).", "r²SCAN relaxation, 128 runs (167 atoms): 123 to 738 s each on 16 vCPUs (AMD EPYC, Intel Xeon).", "HSE06 single point, 4 runs (167 atoms): 659 to 696 s each on 16 vCPUs (AMD EPYC)."]}